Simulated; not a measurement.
{"formula": "CdUO4", "space_group": "Cmmm", "property": "Bader charges", "method": {"name": "r²SCAN, with Bader's analysis of the density", "program": "our DFT code", "known_error": "In our tests on over 100 crystals, our DFT code's and VASP's mean charges of an element differed by 0.01 e in the median, and by about 0.3 e at most, in perchlorates, where our DFT code's match a calculation with all the electrons."}, "notes": ["A Bader charge is not an oxidation state: in a salt it's usually smaller, and in an alloy it also counts how the atoms share the space.", "Our own script averages the atoms' charges, and gives any maximum of the density on a bond between two like atoms of a non-metal or metalloid to those atoms.", "The values leave out spin–orbit coupling.", "The remaining notes are on the crystal's structure and ground state.", "Where empty 5f levels set the gap, that in r²SCAN can be far narrower than a hybrid functional's, and we haven't tested it against measurement.", "With spin–orbit coupling a gap in r²SCAN is usually too narrow, so it needn't be nearer the real one than the gap without."], "values": {"mean_charges_e": {"Cd": 1.41, "U": 3.0, "O": -1.1}, "mean_basin_volumes_Å3": {"Cd": 14.2, "U": 14.8, "O": 14.1}}, "structure": {"cell": {"a": 6.871, "b": 7.059, "c": 3.526}, "sites": [["Cd", "2a", 0, 0, 0], ["U", "2c", 0.5, 0, 0.5], ["O", "4h", 0.217, 0, 0.5], ["O", "4i", 0, 0.32, 0]], "relaxed_in": "r²SCAN", "starting_structure": "a measured one from the Crystallography Open Database"}, "ground_state": {"method": "r²SCAN", "program": "our DFT code", "energy_above_hull_meV_per_atom": 0, "magnetic_order": "none"}, "run_times": {"this_property": ["Our DFT code, r²SCAN single point with Bader charges (6 atoms, 448 k-points): 12 s on 4 vCPUs (AMD EPYC)."]}}